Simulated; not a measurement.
{"property": "formation energy and charge levels of a defect in a 2D semiconductor or insulator", "host": "monolayer MoTe₂ (2H)", "formula": "MoTe2", "defect": "Se on a site of Te beside a vacancy on a site of Te in the same plane of atoms", "symbol": "Se_Te–v_Te", "series": ["Atoms on a site of Te, beside a vacancy on a site of Te in the same plane of atoms, in monolayer MoTe₂, with what is put in changing", "Monolayers with Se on the site of an anion beside a vacancy on the site of an anion in the same plane of atoms, with the host changing"], "method": "Plane-wave PAW DFT in our DFT code, on a free-standing monolayer that repeats only in its plane, with no symmetry and no vibrations. r²SCAN+rVV10 made 98 rough relaxations in a cell of 36 sites at one k-point, from different sites, remade bonds, random moves and net spins, and from the lowest neutral shapes among 120 relaxations in a learned potential. The search had no starts from the learned potential PET-MAD. In 3,051 other cases its starts gave a neutral form over 0.1 eV (4% of a typical gap) below the other first starts' in 1.0%, and such a form of another defect in 2.4%. That test covered only neutral states. r²SCAN+rVV10 relaxed the lowest few at each charge in the main cell of 108 sites at Γ, and HSE06, which has no dispersion here, relaxed the lowest few of those, and each charge's shape at the next. r²SCAN+rVV10 also tried HSE06's lowest. rev-vdW-DF2 relaxed only r²SCAN+rVV10's lowest, or failing that HSE06's. Each of these three functionals has its own lattice, which is held. Forces were brought under 0.025 eV/Å. The charges from −2 to +2 were tried. The screened hybrid is a single point on HSE06's structure. It is r²SCAN with a share of exact exchange that follows the sheet's calculated screening, from 5% at short range to 100% at long range. Spin–orbit coupling is only in the values that name it, which are single points with any moment along the normal. Each listed charge's lowest state in the main cell was tested by our DFT code's search for lower electronic states. A charged cell is corrected to a lone defect by our own form of the dielectric-slab correction (after Komsa and others, Phys. Rev. X 4, 031044), with r²SCAN+rVV10's static polarisabilities and the far atoms' potentials.", "lab_check_and_known_error": "This kind missed its lab check for levels, sites and ionisation energies, and passed it for the type of doping. The levels were measured by tunnelling in Mo and W dichalcogenides on substrates, while these sheets are free, and are themselves uncertain by 0.1 to 0.35 eV. With spin–orbit shifts added, HSE06's one-electron levels missed 21 measured depths by 0.30 eV on average (14% of the gap, against a mark of 10%), mostly by being shallower, and ordered 87% of clearly different pairs rightly. Its charge transition levels missed 12 by 0.29 eV (15%), the screened hybrid's by 0.27 (14%), and both ordered only 55% rightly. HSE06 had the measured type of doping in 24 of 26 cases, and the site, shape or spin in 10 of 14, some of them measured on thicker crystals, and two hosts' ionisation energies missed by 3% on average. Before doubtful measurements were set aside those were 25 of 29, 10 of 15 and, for three hosts, 6%. No formation energy was checked against a measurement. In r²SCAN+rVV10, and mostly in Mo and W dichalcogenides, a cell about twice as large moved formation energies and levels by 0.02 eV on average (under 1% of the mean energy or gap), though a shallow carrier's can move by 0.2. In that functional VASP repeated 49 formation energies to 0.02 eV on average (0.7% of their mean size), and 99 levels to under 0.01 eV (0.3% of the gap). In 59 cases from across this kind, a search with three times the starts found an HSE06 state that was over 0.1 eV lower (4% of a typical gap) at 10 of 195 charges, by up to 0.85 eV, though at none in a Mo or W dichalcogenide.", "definitions": "A defect counts as named while its guests stay near their sites and no other atom leaves its own by most of a bond. Other defects of the same atoms, such as swaps, weren't searched in full. Charge transition levels are thermodynamic, between the lowest shapes and spins found at each charge, and include the weakly screened energy of charging a sheet in vacuum. Of the band gaps, only the screened hybrid's and G₀W₀'s have that energy too, so a level just beyond another method's edge (a negative depth) can be inside a free sheet's gap. The screened hybrid's depths can be a few tenths of an eV too large, as its gap is mostly wider than G₀W₀'s and lacks spin–orbit coupling. A substrate or a dielectric would narrow the gap, and make donors and acceptors shallower. A carrier spreads over the cell if its mean weight on the outer half of the atoms is over 60% of that on all. A charge that is only such a carrier isn't counted, and a method that doesn't hold a charge has no value for its levels. A defect that is positive at mid-gap acts as a donor, and one that is negative as an acceptor, while a neutral one may still be a deep trap. There two charges are given where a level lies within 0.1 eV, and a neutral defect's spread carrier counts as given up. The screening length is 2π times the in-plane polarisability. One-electron levels are Kohn–Sham eigenvalues above that method's valence band, aligned by the far atoms with no charge correction. They're among the ten bands on either side of the last filled one, less those that spread over the cell. Without spin or spin–orbit coupling each holds two electrons. HSE06's solid reservoirs have r²SCAN+rVV10's cells, which are scaled to its own minimum unless they hold layers, chains or molecules. In a limit that is rich in one of the host's elements, the monolayer sets the other's, and no further compound is considered. A method in which the monolayer is unstable against its elements has no such limits. Heights count from the bent sheet, and nearest atoms are in Å from the defect's middle, with z along the normal. Moments are Hirshfeld's. A small v is a vacancy.", "notes": ["Se_Te–v_Te(-1) has opposed moments in HSE06, which favours them, so it may be a broken-symmetry stand-in for the true spin state. Its largest moment is 1.0 μB there, and 0.8 in r²SCAN+rVV10.", "At the charge +2, HSE06 didn't hold a further hole at the defect."], "host_values": {"lattice_constants_Å": {"HSE06": [3.512], "r²SCAN+rVV10": [3.54], "rev-vdW-DF2": [3.538]}, "bonds_in_HSE06_Å": {"Mo–Te": [2.7]}, "band_gap_eV": {"HSE06": 1.57, "screened hybrid": 1.9, "r²SCAN+rVV10": 1.17, "rev-vdW-DF2": 1.11, "r²SCAN+rVV10 with spin–orbit coupling": 1.04, "G₀W₀ from r²SCAN, on HSE06's structure": 1.67}, "valence_band_from_the_vacuum_eV": {"HSE06": -5.22, "screened hybrid": -5.4, "r²SCAN+rVV10": -5.08, "rev-vdW-DF2": -5.08, "r²SCAN+rVV10 with spin–orbit coupling": -4.95}, "static_screening_length_in_r²SCAN+rVV10_Å": 67.6, "carriers_trapped_by_the_perfect_sheet": {"about": "In the same cells and methods, the sheet with no defect was searched for a pair of holes or of electrons that traps itself, from joined atoms and broken bonds, and in HSE06 for a single carrier, from a few distortions. A positive depth means that they are lower trapped than in the band, and a negative one that the state is metastable. No barrier to trapping was calculated, and none of this was checked against a measurement.", "states": [{"carriers": "an electron", "structure_in_HSE06": "No bond is made or broken. The largest moment is 0.78 μB, on Mo.", "transition": "(0/-1)", "below_the_conduction_band_eV": {"HSE06": -0.06, "screened hybrid": 0.02}}, {"carriers": "two electrons", "structure_in_HSE06": "No bond is made or broken. The largest moment is 0.80 μB, on Mo.", "transition": "(0/-2)", "below_the_conduction_band_eV": {"HSE06": -0.33, "screened hybrid": -0.24}}]}, "formation_energy_eV_per_formula_unit": {"HSE06": -1.0, "r²SCAN+rVV10": -0.66, "rev-vdW-DF2": -0.53}}, "formation_energy_when_neutral_eV": {"from solid Se (P3_121) and solid Te (P3_121)": {"HSE06": 2.06, "r²SCAN+rVV10": 1.98, "rev-vdW-DF2": 1.81}, "on the two limits": "They are lower bounds, since a guest's own compounds with the host's elements may form first, which can raise them by several eV.", "Mo-rich, with Se from solid Se (P3_121)": {"HSE06": 1.06, "r²SCAN+rVV10": 1.31, "rev-vdW-DF2": 1.28}, "Te-rich, with Se from solid Se (P3_121)": {"HSE06": 2.06, "r²SCAN+rVV10": 1.98, "rev-vdW-DF2": 1.81}}, "energy_to_part_it_into_its_two_neutral_defects_eV": {"HSE06": -0.02, "r²SCAN+rVV10": -0.01, "rev-vdW-DF2": -0.01}, "charge_with_the_Fermi_level_at_mid_gap": {"HSE06": "0", "screened hybrid": "0", "r²SCAN+rVV10": "0", "rev-vdW-DF2": "0"}, "charges_stable_within_the_gap": {"HSE06": [0, -1], "screened hybrid": [0, -1]}, "charge_transition_levels": [{"transition": "(+1/0)", "from_the_vacuum_eV": {"HSE06": -5.42, "screened hybrid": -5.43, "r²SCAN+rVV10": -5.42}, "above_the_valence_band_eV": {"HSE06": -0.2, "screened hybrid": -0.03, "r²SCAN+rVV10": -0.35}, "below_the_conduction_band_eV": {"HSE06": 1.77, "screened hybrid": 1.93, "r²SCAN+rVV10": 1.52}}, {"transition": "(0/-1)", "from_the_vacuum_eV": {"HSE06": -4.21, "screened hybrid": -4.1, "r²SCAN+rVV10": -4.13, "rev-vdW-DF2": -4.04, "r²SCAN+rVV10 with spin–orbit coupling": -4.11}, "above_the_valence_band_eV": {"HSE06": 1.01, "screened hybrid": 1.3, "r²SCAN+rVV10": 0.95, "rev-vdW-DF2": 1.04, "r²SCAN+rVV10 with spin–orbit coupling": 0.84}, "below_the_conduction_band_eV": {"HSE06": 0.56, "screened hybrid": 0.6, "r²SCAN+rVV10": 0.23, "rev-vdW-DF2": 0.07, "r²SCAN+rVV10 with spin–orbit coupling": 0.2}}, {"transition": "(-1/-2)", "from_the_vacuum_eV": {"HSE06": -3.33, "screened hybrid": -3.3, "r²SCAN+rVV10": -3.34, "rev-vdW-DF2": -3.28, "r²SCAN+rVV10 with spin–orbit coupling": -3.32}, "above_the_valence_band_eV": {"HSE06": 1.89, "screened hybrid": 2.1, "r²SCAN+rVV10": 1.74, "rev-vdW-DF2": 1.8, "r²SCAN+rVV10 with spin–orbit coupling": 1.62}, "below_the_conduction_band_eV": {"HSE06": -0.32, "screened hybrid": -0.2, "r²SCAN+rVV10": -0.56, "rev-vdW-DF2": -0.69, "r²SCAN+rVV10 with spin–orbit coupling": -0.59}, "notes_on_the_results": {"caution": ["In HSE06 and the screened hybrid the perfect sheet's own level for trapped electrons is deeper than this one or within 0.2 eV of it, so in this step the defect holds them little better, if at all."]}}], "agreement_of_the_methods": "HSE06, r²SCAN+rVV10 and rev-vdW-DF2 agree on the sign of the formation energy from the elements, and span 0.25 eV, or 12% of the largest. HSE06, screened hybrid, r²SCAN+rVV10 and rev-vdW-DF2 agree on its charge at mid-gap. From the vacuum, the 3 functionals' (+1/0) levels span 0.01 eV, or 1% of HSE06's gap. From the vacuum, the 4 functionals' (0/-1) levels span 0.17 eV, or 11% of HSE06's gap. From the vacuum, the 4 functionals' (-1/-2) levels span 0.06 eV, or 4% of HSE06's gap.", "states": [{"charge": 1, "method": "HSE06", "net_spin_μB": 1, "structure": "One Se lies 0.25 Å inwards and 0.07 Å sideways from a site of Te, with 3 Mo at 2.50 (×2) and 2.53 Å. A site of Te is empty, and around it Mo–Mo is 3.45, 3.47 and 3.53 Å, against 3.51 Å in the perfect sheet. The two sites are 3.51 Å apart, in one plane of atoms.", "largest_moments_μB": ["Mo 0.37", "Mo 0.34", "Mo 0.25", "Mo -0.07", "Mo -0.07", "Mo 0.06", "Mo -0.06"], "Bader_charges_e": ["Se -0.61"], "one_electron_levels_in_the_gap_eV": {"HSE06": ["0.93 (×2): up, empty, 70% on Mo, 28% on Te", "0.41: down, empty, 73% on Mo, 25% on Te", "1.32: down, empty, 72% on Mo, 26% on Te", "1.37: down, empty, 72% on Mo, 27% on Te"]}, "charge_correction_eV": 0.64, "nearest_atoms": ["Se 0.86 -1.50 1.46", "Mo 2.53 -0.51 -0.11", "Mo -0.80 -0.55 -0.16", "Mo 0.91 -3.50 -0.07", "Mo -2.59 2.50 -0.12", "Mo 0.87 2.50 -0.14", "Te -2.50 -1.46 1.71", "Te 2.52 1.46 1.71", "Te 0.86 4.44 1.73", "Te -4.27 1.51 1.74", "Te 4.31 -1.51 1.71", "Te -2.57 4.46 1.74", "Te 0.88 -1.57 -1.98", "Te 2.62 -4.54 1.75", "Te -0.83 -4.54 1.74", "Te -0.86 1.49 -1.90"], "next_states_found": [{"higher_by_eV": {"HSE06": 0.1}, "net_spin_μB": 3, "structure": "One Mo lies in the sheet's middle plane, in a hollow, with 1 Se at 2.54 Å, 2 Mo at 2.64 and 2.67 Å and 6 Te at 2.71 (×3), 2.92 (×2) and 2.94 Å. One Te lies in the sheet's middle plane, with 3 Mo at 2.60 (×2) and 2.94 Å. One Se lies 0.23 Å inwards and 0.23 Å sideways from a site of Te, with 3 Mo at 2.54 Å. A site of Mo is empty, and around it Te–Te is 3.60 and 3.94 Å, against 3.51 and 3.57 Å in the perfect sheet. A site of Te is empty, and around it Mo–Mo is 4.11 Å, against 3.51 Å in the perfect sheet. A site of Te is empty, and around it Mo–Mo is 4.11 Å, against 3.51 Å in the perfect sheet. Its moments are opposed (a broken-symmetry state), so this isn't a true gap between multiplets."}, {"higher_by_eV": {"HSE06": 0.21}, "net_spin_μB": 1, "structure": "One Mo lies in the sheet's middle plane, in a hollow, with 1 Se at 2.54 Å, 2 Mo at 2.64 and 2.67 Å and 6 Te at 2.71 (×3), 2.91, 2.93 and 2.96 Å. One Te lies in the sheet's middle plane, with 3 Mo at 2.60, 2.62 and 2.96 Å. One Se lies 0.23 Å inwards and 0.22 Å sideways from a site of Te, with 3 Mo at 2.54 Å. A site of Mo is empty, and around it Te–Te is 3.61 and 3.93 Å, against 3.51 and 3.57 Å in the perfect sheet. A site of Te is empty, and around it Mo–Mo is 4.17 Å, against 3.51 Å in the perfect sheet. A site of Te is empty, and around it Mo–Mo is 4.17 Å, against 3.51 Å in the perfect sheet. Its moments are opposed (a broken-symmetry state), so this isn't a true gap between multiplets."}]}, {"charge": 0, "method": "HSE06", "net_spin_μB": 0, "structure": "One Se lies 0.27 Å inwards and 0.13 Å sideways from a site of Te, with 3 Mo at 2.50, 2.53 and 2.55 Å. A site of Te is empty, and around it Mo–Mo is 3.21, 3.23 and 3.28 Å, against 3.51 Å in the perfect sheet. The two sites are 3.51 Å apart, in one plane of atoms.", "Bader_charges_e": ["Se -0.62"], "one_electron_levels_in_the_gap_eV": {"HSE06": ["1.32: empty, 72% on Mo, 26% on Te", "1.38: empty, 72% on Mo, 27% on Te"], "r²SCAN+rVV10 with spin–orbit coupling": ["0.81 (×2): empty", "0.86 (×2): empty"]}, "nearest_atoms": ["Se 0.84 -1.47 1.43", "Mo 2.57 -0.55 -0.14", "Mo -0.79 -0.44 -0.21", "Mo 0.89 -3.52 -0.09", "Mo -2.45 2.40 -0.16", "Mo 0.76 2.40 -0.18", "Te -2.46 -1.43 1.67", "Te 2.48 1.43 1.67", "Te -4.20 1.47 1.69", "Te 0.84 4.37 1.69", "Te -2.53 4.38 1.69", "Te 4.32 -1.53 1.70", "Te 0.88 -1.57 -1.98", "Te 2.63 -4.55 1.73", "Te -0.82 -4.54 1.74", "Te -0.85 1.47 -2.08"]}, {"charge": -1, "method": "HSE06", "net_spin_μB": 1, "structure": "One Se lies 0.24 Å inwards and 0.07 Å sideways from a site of Te, with 3 Mo at 2.50, 2.52 and 2.54 Å. A site of Te is empty, and around it Mo–Mo is 3.37 (×2) and 3.56 Å, against 3.51 Å in the perfect sheet. The two sites are 3.51 Å apart, in one plane of atoms.", "largest_moments_μB": ["Mo 1.02", "Mo 0.97", "Mo -0.81", "Mo -0.28", "Mo -0.06"], "Bader_charges_e": ["Se -0.64"], "one_electron_levels_in_the_gap_eV": {"HSE06": ["0.29: up, filled, 68% on Mo, 30% on Te", "0.08: down, filled, 76% on Mo, 23% on Te", "1.50: down, empty, 79% on Mo, 21% on Te"], "r²SCAN+rVV10 with spin–orbit coupling": ["0.39: filled"]}, "charge_correction_eV": 0.65, "nearest_atoms": ["Se 0.87 -1.49 1.44", "Mo 2.57 -0.55 -0.13", "Mo -0.76 -0.54 -0.24", "Mo 0.91 -3.51 -0.10", "Mo 0.80 2.45 -0.18", "Mo -2.56 2.53 -0.19", "Te 2.47 1.44 1.68", "Te -2.48 -1.44 1.66", "Te 0.82 4.41 1.69", "Te -4.25 1.51 1.69", "Te -2.56 4.44 1.71", "Te -0.83 -4.52 1.72", "Te 4.32 -1.53 1.70", "Te 2.61 -4.54 1.73", "Te 0.92 -1.59 -2.02", "Te -0.89 1.48 -2.00"], "next_states_found": [{"higher_by_eV": {"HSE06": 0.18}, "net_spin_μB": 3, "structure": "One Se lies 0.24 Å inwards from a site of Te, with 3 Mo at 2.51 (×2) and 2.53 Å. A site of Te is empty, and around it Mo–Mo is 3.70 (×2) and 3.76 Å, against 3.51 Å in the perfect sheet. The two sites are 3.51 Å apart, in one plane of atoms."}]}, {"charge": -2, "method": "HSE06", "net_spin_μB": 2, "structure": "One Se lies 0.26 Å inwards and 0.09 Å sideways from a site of Te, with 3 Mo at 2.51, 2.53 and 2.55 Å. A site of Te is empty, and around it Mo–Mo is 3.41 (×2) and 3.48 Å, against 3.51 Å in the perfect sheet. The two sites are 3.51 Å apart, in one plane of atoms.", "largest_moments_μB": ["Mo 0.93", "Mo 0.88", "Mo 0.86", "Mo -0.29", "Mo -0.27", "Mo -0.24"], "Bader_charges_e": ["Se -0.65"], "one_electron_levels_in_the_gap_eV": {"HSE06": ["0.52: up, filled, 72% on Mo, 26% on Te", "0.56: up, filled, 73% on Mo, 26% on Te", "0.13 (×2): down, filled, 76% on Mo, 23% on Te", "0.51: down, filled, 75% on Mo, 23% on Te"], "r²SCAN+rVV10 with spin–orbit coupling": ["0.33: filled", "0.58: filled", "0.64: filled"]}, "charge_correction_eV": 2.61, "nearest_atoms": ["Se 0.86 -1.48 1.42", "Mo 2.61 -0.59 -0.13", "Mo -0.78 -0.53 -0.25", "Mo 0.91 -3.52 -0.10", "Mo -2.56 2.46 -0.20", "Mo 0.84 2.47 -0.22", "Te -2.48 -1.42 1.65", "Te 2.48 1.43 1.65", "Te 0.83 4.40 1.68", "Te -4.23 1.48 1.69", "Te -2.54 4.41 1.68", "Te -0.83 -4.52 1.72", "Te 0.93 -1.59 -2.02", "Te 4.34 -1.54 1.71", "Te 2.62 -4.54 1.72", "Te -0.86 1.48 -2.03"], "next_states_found": [{"higher_by_eV": {"HSE06": 0.1}, "net_spin_μB": 0, "structure": "One Se lies 0.21 Å inwards and 0.07 Å sideways from a site of Te, with 3 Mo at 2.50 (×2) and 2.55 Å. A site of Te is empty, and around it Mo–Mo is 3.29, 3.55 and 3.57 Å, against 3.51 Å in the perfect sheet. The two sites are 3.51 Å apart, in one plane of atoms. Its moments are opposed (a broken-symmetry state), so this isn't a true gap between multiplets."}, {"higher_by_eV": {"HSE06": 0.36}, "net_spin_μB": 0, "structure": "One Se lies 0.24 Å inwards and 0.05 Å sideways from a site of Te, with 3 Mo at 2.49, 2.52 and 2.55 Å. A site of Te is empty, and around it Mo–Mo is 2.94, 3.37 and 3.51 Å, against 3.51 Å in the perfect sheet. The two sites are 3.51 Å apart, in one plane of atoms. Of the host's atoms, these have drawn together: Mo–Mo from 3.51 to 2.94 Å. The sheet bends by 0.1 Å across the cell."}]}], "lowest_neutral_shapes_of_the_search": [{"method": "r²SCAN+rVV10, roughly, in the small cell", "above_the_lowest_eV": 0.0, "net_spin_μB": 0, "structure": "One Se lies 0.25 Å inwards and 0.10 Å sideways from a site of Te, with 3 Mo at 2.52 and 2.55 (×2) Å. A site of Te is empty, and around it Mo–Mo is 3.26, 3.29 and 3.34 Å, against 3.54 Å in the perfect sheet. The two sites are 3.54 Å apart, in one plane of atoms."}, {"method": "r²SCAN+rVV10, roughly, in the small cell", "above_the_lowest_eV": 0.47, "net_spin_μB": 2, "structure": "One Mo lies in the sheet's middle plane, in a hollow, with 1 Se at 2.54 Å, 2 Mo at 2.63 and 2.68 Å and 6 Te at 2.71 (×2), 2.73, 2.93 and 2.96 (×2) Å. One Te lies in the sheet's middle plane, with 3 Mo at 2.60 (×2) and 2.96 Å. One Se lies 0.18 Å inwards and 0.22 Å sideways from a site of Te, with 3 Mo at 2.54 (×2) and 2.58 Å. A site of Mo is empty, and around it Te–Te is 3.64 and 3.88 Å, against 3.54 and 3.59 Å in the perfect sheet. A site of Te is empty, and around it Mo–Mo is 3.91 Å, against 3.54 Å in the perfect sheet. A site of Te is empty, and around it Mo–Mo is 3.91 Å, against 3.54 Å in the perfect sheet. Of the host's atoms, these have drawn together: Mo–Mo from 3.54 to 3.18 Å."}, {"method": "r²SCAN+rVV10, roughly, in the small cell", "above_the_lowest_eV": 0.7, "net_spin_μB": 4, "structure": "One Se lies 0.18 Å inwards from a site of Te, with 3 Mo at 2.51, 2.53 and 2.55 Å. A site of Te is empty, and around it Mo–Mo is 3.78 (×2) and 3.97 Å, against 3.54 Å in the perfect sheet. The two sites are 3.54 Å apart, in one plane of atoms."}, {"method": "r²SCAN+rVV10, roughly, in the small cell", "above_the_lowest_eV": 0.94, "net_spin_μB": 0, "structure": "One Te lies 1.76 Å inwards and 0.08 Å sideways from a site of Te, with 3 Mo at 2.57 Å. One Se lies 0.11 Å inwards and 0.05 Å sideways from a site of Te, with 3 Mo at 2.50 and 2.54 (×2) Å. A site of Te is empty, and around it Mo–Mo is 4.40, 4.43 and 4.54 Å, against 3.54 Å in the perfect sheet. Of the host's atoms, these have drawn together: Mo–Mo from 3.54 to 3.10 Å (×2) and Mo–Mo from 3.54 to 3.12 Å (×2)."}], "run_times": ["r²SCAN+rVV10 single point in our DFT code (36 atoms): 14 s on 4 vCPUs (AMD EPYC).", "r²SCAN+rVV10 rough relaxations of the search, up to eight in turn, in our DFT code, 20 runs (35 atoms): 62 to 1,137 s each on 4 vCPUs (AMD EPYC 9755).", "relaxations with a learned potential, and not DFT (35 atoms): 2 s on one shared H100.", "r²SCAN+rVV10 single point in our DFT code, 6 runs (107 to 108 atoms): 43 to 480 s each on 16 vCPUs (AMD EPYC, AMD EPYC 9755, Intel Xeon 6975P-C).", "r²SCAN+rVV10 relaxation in our DFT code, 17 runs (107 atoms): 130 to 949 s each on 16 vCPUs (AMD EPYC 9755, Intel Xeon 6975P-C).", "HSE06 single point in our DFT code (108 atoms): 14 s on one H100.", "HSE06 relaxation in our DFT code, 14 runs (107 atoms): 14 to 36 s each on one H100.", "HSE06 search for a lower electronic state in our DFT code, 5 runs (107 atoms): 54 to 77 s each on one H100.", "r²SCAN+rVV10 search for a lower electronic state in our DFT code, 5 runs (107 atoms): 758 to 2,349 s each on 16 vCPUs (AMD EPYC 9755).", "screened hybrid single point in our DFT code (108 atoms): 31 s on one H200.", "screened hybrid single point with a search for a lower electronic state in our DFT code, 4 runs (107 atoms): 59 to 206 s each on one H100.", "rev-vdW-DF2 single point in our DFT code (108 atoms): 26 s on 16 vCPUs (AMD EPYC).", "rev-vdW-DF2 relaxation with a search for a lower electronic state in our DFT code, 4 runs (107 atoms): 143 to 488 s each on 16 vCPUs (AMD EPYC 9755, Intel Xeon 6975P-C).", "r²SCAN+rVV10 spin–orbit single point in our DFT code (108 atoms): 15 s on one H200.", "r²SCAN+rVV10 spin–orbit single point with a search for a lower electronic state in our DFT code, 4 runs (107 atoms): 24 to 75 s each on one H100."]}